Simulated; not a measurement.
{"formula": "Ni2Si", "space_group": "P-62m", "property": "Bader charges", "method": {"name": "r²SCAN, with Bader's analysis of the density", "program": "our DFT code", "known_error": "In our tests on over 100 crystals, our DFT code's and VASP's mean charges of an element differed by 0.01 e in the median, and by about 0.3 e at most, in perchlorates, where our DFT code's match a calculation with all the electrons."}, "notes": ["Sites are numbered by element in the order of the structure's list, and are given only where an element's atoms differ by 0.05 e or more.", "A Bader charge is not an oxidation state: in a salt it's usually smaller, and in an alloy it also counts how the atoms share the space.", "Our own script averages the atoms' charges, and gives any maximum of the density on a bond between two like atoms of a non-metal or metalloid to those atoms.", "Electrons between the atoms, as in an electride, count as an atom's unless the density has a maximum there."], "values": {"mean_charges_e": {"Ni": -0.22, "Si": 0.44}, "charges_of_unlike_sites_e": {"Ni1": -0.11, "Ni2": -0.33, "Si1": 0.51, "Si2": 0.41}, "mean_basin_volumes_Å3": {"Ni": 10.8, "Si": 10.5}}, "structure": {"cell": {"a": 6.357, "c": 2.757}, "sites": [["Ni", "3f", 0.3764, 0, 0], ["Ni", "3g", 0.714, 0, 0.5], ["Si", "1a", 0, 0, 0], ["Si", "2d", "1/3", "2/3", 0.5]], "relaxed_in": "r²SCAN", "starting_structure": "a calculated one from the Open Quantum Materials Database"}, "ground_state": {"method": "r²SCAN", "program": "our DFT code", "energy_above_hull_meV_per_atom": 0, "magnetic_order": "none"}, "run_times": {"this_property": ["Our DFT code, r²SCAN single point with Bader charges (9 atoms, 1,152 k-points): 54 s on 4 vCPUs (AMD EPYC)."]}}